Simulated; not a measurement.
{"formula": "Ti2ReB2", "space_group": "P4/mbm", "property": "Seebeck coefficient against doping and temperature", "of": {"carriers": "holes"}, "method": {"name": "Boltzmann equation at a constant relaxation time, on HSE06's bands with spin–orbit coupling, as our own script fitted them to its levels and r²SCAN's", "program": "The DFT code and BoltzTraP2 26.3.1", "known_error": "In our tests on five undoped semimetals at 300 K, it had the wrong sign in two, and missed the measured coefficients by 8 to 79 μV/K, while it gave another, Fe₂VAl, a false gap of about 1 eV. In later tests with the DFT code on ScAs and WSi₂, whose bands overlap by over 1 eV, it had the right signs, and missed their small coefficients by up to 7 μV/K. Our only test on a doped crystal whose bands overlap by over 0.1 eV in r²SCAN was Cu₃SbSe₄, which is really a semiconductor, and there it missed measured coefficients by up to 370 μV/K."}, "notes": ["Each mass is that of one parabolic band with as many holes and the same conductivity or Seebeck coefficient. Those are of the holes alone, and count the undoped crystal's own among them.", "The values without an axis are for grains of all orientations side by side.", "While one sign of carrier conducts, the coefficient depends on how the relaxation time changes with energy, and not on its length. The second set of values has scattering in proportion to the density of states, which in doped crystals missed measurements by more, nearly always falling short, and sometimes had the wrong sign. Among undoped semimetals it had the measured sign in CoSi, NbP, NbAs, TaAs and ScAs, but on r²SCAN's bands not in Fe₂VAl.", "Doping only moves the Fermi level in the static crystal's bands, which is crude at 10²¹ per cm³. Phonon drag and polarons are left out, and whether the crystal can be so doped or so heated isn't calculated."], "caution": "Some of these results are doubtful; see the notes after them.", "structure": {"cell": {"a": 5.927, "c": 3.166}, "sites": [["Ti", "4g", 0.1804, 0.6804, 0], ["Re", "2b", 0, 0, 0.5], ["B", "4h", 0.3916, 0.8916, 0.5]], "relaxed_in": "r²SCAN", "starting_structure": "a measured one from the Crystallography Open Database"}, "values": {"net_doping_per_cm3": [1e+18, 1e+19, 1e+20, 1e+21], "seebeck_coefficient_microvolt_per_K": {"300 K": [7, 7, 7, 7], "600 K": [12, 12, 12, 12], "900 K": [16, 16, 16, 16]}, "seebeck_coefficient_with_scattering_by_density_of_states_microvolt_per_K": {"300 K": [2, 2, 2, -2], "600 K": [7, 7, 6, -2], "900 K": [10, 10, 9, 1]}, "seebeck_coefficient_by_axis_microvolt_per_K": {"a": {"300 K": [10, 10, 10, 9], "600 K": [16, 16, 17, 16], "900 K": [20, 20, 20, 20]}, "c": {"300 K": [5, 5, 5, 5], "600 K": [9, 9, 9, 10], "900 K": [12, 12, 13, 13]}}, "conductivity_over_relaxation_time_1e18_per_ohm_m_s": {"300 K": [350, 350, 350, 380], "600 K": [350, 350, 360, 370], "900 K": [360, 360, 360, 370]}, "conductivity_over_relaxation_time_by_axis_1e18_per_ohm_m_s": {"a": {"300 K": [220, 220, 220, 240], "600 K": [220, 220, 220, 240], "900 K": [220, 220, 220, 240]}, "c": {"300 K": [620, 620, 620, 650], "600 K": [620, 620, 620, 650], "900 K": [620, 620, 630, 650]}}, "undoped_seebeck_coefficient_microvolt_per_K": {"300 K": 7, "600 K": 12, "900 K": 16}, "undoped_seebeck_coefficient_with_scattering_by_density_of_states_microvolt_per_K": {"300 K": 2, "600 K": 7, "900 K": 10}, "undoped_seebeck_coefficient_by_axis_microvolt_per_K": {"a": {"300 K": 10, "600 K": 16, "900 K": 20}, "c": {"300 K": 5, "600 K": 9, "900 K": 12}}, "undoped_conductivity_over_relaxation_time_1e18_per_ohm_m_s": {"300 K": 350, "600 K": 350, "900 K": 360}, "undoped_conductivity_over_relaxation_time_by_axis_1e18_per_ohm_m_s": {"a": {"300 K": 220, "600 K": 220, "900 K": 220}, "c": {"300 K": 620, "600 K": 620, "900 K": 620}}, "undoped_carriers_of_each_sign_per_cm3": {"300 K": 8.4e+21, "600 K": 8.4e+21, "900 K": 8.4e+21}, "fermi_level_below_the_valence_band_top_eV": {"300 K": [0.93, 0.93, 0.93, 0.99], "600 K": [0.93, 0.93, 0.93, 0.99], "900 K": [0.92, 0.92, 0.93, 0.99]}, "conductivity_mass_in_electron_masses": {"300 K": [1.4, 1.4, 1.4, 1.3], "600 K": [1.4, 1.4, 1.3, 1.3], "900 K": [1.3, 1.3, 1.3, 1.3]}, "seebeck_mass_in_electron_masses": {"300 K": [1.7, 1.7, 1.7, 1.7], "600 K": [1.4, 1.4, 1.4, 1.6], "900 K": [1.2, 1.2, 1.2, 1.3]}, "highest_power_factor_over_relaxation_time_1e10_W_per_m_K2_s": {"300 K": 1.9, "600 K": 5.7, "900 K": 9.2}, "doping_at_that_power_factor_per_cm3": {"300 K": 2e+20, "600 K": 7e+20, "900 K": 7e+20}, "seebeck_coefficient_at_that_power_factor_microvolt_per_K": {"300 K": 7, "600 K": 12, "900 K": 16}, "overlap_of_these_bands_eV": 2.38}, "ground_state": {"method": "r²SCAN", "program": "dft", "energy_above_hull_meV_per_atom": 0, "magnetic_order": "none"}, "notes_on_the_results": {"notes": ["The bands are r²SCAN's, corrected by a fit to HSE06's own levels at 78 k-points. Near the edges the fit misses a point that is left out of it by about 7 meV, on average.", "The bands have an overlap of 2.38 eV, against an overlap of 1.89 eV in r²SCAN with spin–orbit coupling. A narrow gap or an overlap can change much with the method, and these results with it. HSE06 was made self-consistent on a thin k-mesh, which can widen a narrow gap by about 0.05 eV.", "Within 0.3 eV of their top, the valence bands have maxima at a point near k = (0, 0, 0.15) (2 valleys) and at a point near k = (0.5, 0, 0.08) (4 valleys, 0.27 eV lower). Here k is in the reciprocal axes of the conventional cell. Valleys with a barrier of under 15 meV between them count as one.", "BoltzTraP2 interpolated the bands from 784 k-points that symmetry leaves distinct, and misses further points in and around the overlap by about 10 meV.", "If the real crystal has a gap, even HSE06 may leave it too narrow or closed, since the structure was relaxed without one, which can move the bonds that set it.", "The undoped crystal's own electrons and holes change the coefficient by 10 μV/K or more up to 10²¹ per cm³ at 300 K, up to 10²¹ at 600 K and up to 10²¹ at 900 K, and the second set's often at heavier doping and lower temperature too. Those values hang on the overlap, and on giving electrons and holes the same relaxation time.", "The undoped values hang on the overlap, and the coefficient above all on the assumption that electrons and holes have the same relaxation time.", "The highest power factor is sought among the dopings of 10¹⁷ to 10²¹ per cm³ that give the coefficient the carriers' own sign, and leave the Fermi level within 0.5 eV of the overlap. At 300, 600 and 900 K its coefficient is under 100 μV/K in size, so the carriers' own conduction of heat would leave a poor thermoelectric."]}, "run_times": {"this_property": ["r²SCAN+SOC single point with band energies, 10 runs (10 atoms, 448 k-points): from 8 s (bands at 11 k-points) to 21 s (bands at 131 k-points) on 16 vCPUs (AMD EPYC), summing to 2.9 min.", "Gaussian-process model of a hybrid's correction to the bands, 4 runs: 2 s each on 4 vCPUs (Intel Xeon), summing to 8 s.", "HSE06+SOC single point with band energies, 3 runs (10 atoms, 32 k-points, light settings): from 41 s to 61 s (both of those: bands at 20 k-points) on 16 vCPUs (AMD EPYC), summing to 2.5 min.", "BoltzTraP2, band interpolation and Boltzmann transport (10 atoms, 18 bands, 784 irreducible k-points): 32 s on 4 vCPUs (AMD EPYC).", "BoltzTraP2, band interpolation and search for valleys (10 atoms, 18 bands, 784 irreducible k-points): 23 s on 4 vCPUs (AMD EPYC).", "Together these used 90 vCPU-minutes."]}}